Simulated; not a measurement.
{"formula": "Sb2Se3", "space_group": "Pnma", "property": "the phonon spectrum, its stability, and the vibrational entropy and zero-point energy", "method": {"name": "harmonic phonons, starting from the crystal as relaxed in r²SCAN+rVV10", "program": "dft", "settings": {"functional": "PBEsol"}, "run_in": "PBEsol", "as_run": ["The crystal was first relaxed again in that method, from 27.78 to 26.58 Å³ per atom. That method has no dispersion forces, so the low modes that move whole layers, chains or molecules are unsure.", "The LO–TO splitting is from Born charges and ε∞ found by perturbation theory with PBEsol."], "by_quantity": ["standard entropy: PBEsol, harmonic, at 298 K, on the crystal relaxed again in that", "heat capacity: PBEsol, harmonic, at constant volume, at 298 K, on the crystal relaxed again in that", "highest phonon at Γ without LO–TO splitting: PBEsol, harmonic, on the crystal relaxed again in that"], "in_general": "Force constants come from frozen waves, after relaxing the crystal again if the functional is another, and the LO–TO splitting from Born charges. Anharmonicity is left out, so a structure that heat keeps stable can have imaginary modes. Soft modes depend strongly on the cell, and therefore on the functional. Nine in ten simple crystals' entropies lie within 6% of measured ones (76 tests; CRC Handbook; Robie and Hemingway, 1995). The DFT code gives the forces and Born charges. Our own scripts find the force constants and frequencies at the calculated wavevectors. phonopy interpolates between them, and the scripts sum over its modes."}, "notes": ["Dispersion: every mode's frequency in cm⁻¹ along three lines from Γ, in the reciprocal axes of the conventional cell, up to the wave that doubles the primitive cell. A point with * is interpolated. At ζ = 0 the modes have the field of a long wave along that line. On a superlattice under 10 Å across, a low mode with * can be off by half or more, as one was in HfVGe."], "caution": "Some of these results are doubtful; see the notes after them.", "values": {"has_no_imaginary_phonon_by_PBEsol": true, "lowest_optical_phonon_at_Γ_(negative_if_imaginary)_by_PBEsol_in_cm⁻¹": 17, "highest_phonon_at_Γ_without_the_LO_shift_by_PBEsol_in_cm⁻¹": 215, "lowest_phonon_among_the_waves_that_double_the_cell_(negative_if_imaginary)_by_PBEsol_in_cm⁻¹": 12, "most_imaginary_phonon_(negative_or_0_if_there_is_none)_by_PBEsol_in_cm⁻¹": 0, "top_of_the_phonon_spectrum_by_PBEsol_in_cm⁻¹": 216, "mean_phonon_frequency_by_PBEsol_in_cm⁻¹": 113, "ratio_of_the_lowest_phonon_gap's_upper_edge_to_its_lower_(1_if_there_is_no_gap)_by_PBEsol": 1, "zero-point_energy_by_PBEsol_in_meV_per_atom": 21.0, "vibrational_entropy_at_298_K_by_PBEsol_in_J/(K·mol_of_atoms)": 43.6, "harmonic_heat_capacity_at_298_K_by_PBEsol_in_J/(K·mol_of_atoms)": 24.2}, "structure": {"cell": {"a": 12.01, "b": 3.989, "c": 11.599}, "sites": [["Sb", "4c", 0.0302, 0.25, 0.1708], ["Sb", "4c", 0.3551, 0.25, 0.9615], ["Se", "4c", 0.053, 0.25, 0.6287], ["Se", "4c", 0.2105, 0.25, 0.306], ["Se", "4c", 0.372, 0.25, 0.5541]], "relaxed_in": "r²SCAN+rVV10", "starting_structure": "a measured one from the Crystallography Open Database"}, "notes_on_the_results": {"notes": ["Harmonic phonons with PBEsol, by frozen waves at 8 distinct wavevectors, interpolated by phonopy from a superlattice that is at least 7 Å across. The crystal was first relaxed again in that method, from 27.78 to 26.58 Å³ per atom. That method has no dispersion forces, so the low modes that move whole layers, chains or molecules are unsure. The LO–TO splitting is from Born charges and ε∞ found by perturbation theory with PBEsol.", "Structure in PBEsol: {\"group\": \"Pnma\", \"cell\": {\"a\": 11.802, \"b\": 3.979, \"c\": 11.321}, \"sites\": [[\"Sb\", \"4c\", 0.0238, 0.25, 0.1709], [\"Sb\", \"4c\", 0.3506, 0.25, 0.9621], [\"Se\", \"4c\", 0.0534, 0.25, 0.6326], [\"Se\", \"4c\", 0.2144, 0.25, 0.3039], [\"Se\", \"4c\", 0.3707, 0.25, 0.552]]} Neighbours: Sb1 has 6 Se (3 at 2.71, 1 at 3.10 and 2 at 3.12 Å) [1 more Se at 3.66 Å]. Sb2 has 7 Se (5 at 2.62 to 2.99 and 2 at 3.44 Å). Se1 has 5 Sb (1 at 2.62, 2 at 2.99 and 2 at 3.12 Å). Se2 has 3 Sb (1 at 2.71 and 2 at 2.78 Å). Se3 has 5 Sb (2 at 2.71, 1 at 3.10 and 2 at 3.44 Å, the nearest two 95° apart). The shortest Sb–Sb distance is 3.98 Å.", "Stability: no mode is imaginary at the wavevectors that were calculated. Between them the interpolation dips to 4i cm⁻¹ in a few modes, which is probably its own error. A weak instability to a uniform strain can be missed.", "At Γ the optical modes are at 17, 29, 38, 39, 44, 45, 47, 53, 53, 54, 56, 57, 57, 61, 64, 67, 71, 77, 83, 90, 90, 91, 96, 97, 100, 105, 110, 112, 115, 118, 120, 126, 126, 128, 130, 131, 132, 141, 144, 144, 144, 151, 156, 167, 168, 173, 176, 176, 178, 179, 190, 194, 196, 200, 201, 209 and 215 cm⁻¹. That is without the field of a longitudinal wave, which raises no mode above the highest. No mode elsewhere is higher.", "On the zone's boundary, where a wave doubles the cell, the lowest mode at each point is 12 cm⁻¹ at q = (1/2, 0, 0), 23 cm⁻¹ at q = (0, 0, 1/2), 24 cm⁻¹ at q = (1/2, 0, 1/2), 45 cm⁻¹ at q = (0, 1/2, 0), 45 cm⁻¹ at q = (1/2, 1/2, 0), 45 cm⁻¹ at q = (0, 1/2, 1/2) and 47 cm⁻¹ at q = (1/2, 1/2, 1/2). The softest has 53% of its kinetic energy on Sb and 47% on Se, and moves the atoms mostly along b. Sb moves furthest. Here q is in the reciprocal axes of the conventional cell.", "The spectrum has no gap wider than 6 cm⁻¹.", "The mean frequency is 113 cm⁻¹. By element it is 97 for Sb and 124 for Se. At 298 K the root-mean-square displacement along one axis, averaged over all directions, is 0.142 Å for Sb and 0.125 Å for Se. No displacement here counts as a value, and each may be far off, since they rest on the longest waves, which the interpolation makes too soft.", "The zero-point energy is 21.0 meV per atom, and the vibrational free energy, with it, is −55 meV per atom at 298 K, −221 at 600 K and −502 at 1000 K. At 298 K the entropy is 43.6 and the heat capacity at constant volume 24.2 J/(K·mol of atoms), which is 97% of 3R. These leave out anharmonicity and thermal expansion.", "Along (ζ, 0, 0), ζ = 0: 0 (×3), 17, 29, 38, 39, 44, 45, 47, 53, 53, 54, 56, 57, 59, 61, 65, 67, 71, 77, 83, 90, 90, 91, 96, 97, 100, 105, 110, 112, 115, 118, 120, 126, 126, 128, 130, 132, 133, 141, 144, 144, 144, 151, 156, 167, 168, 173, 176, 178, 179, 184, 190, 194, 197, 200, 201, 215, 215; ζ = 1/4*: 6, 12, 15, 15, 27, 35, 40, 43, 45, 47, 53, 54, 54, 56, 57, 57, 64, 65, 66, 70, 78, 82, 90, 91, 91, 95, 97, 99, 106, 110, 111, 114, 119, 120, 126, 126, 129, 130, 131, 132, 142, 143, 144, 144, 152, 156, 168, 169, 173, 174, 179, 180, 183, 187, 196, 197, 200, 201, 215, 216; ζ = 1/2: 12 (×2), 21 (×2), 28 (×2), 42 (×2), 46 (×2), 53 (×2), 54 (×2), 57 (×2), 65 (×2), 68 (×2), 80 (×2), 91 (×2), 93 (×2), 98 (×2), 108 (×2), 112 (×2), 120 (×2), 126 (×2), 130 (×2), 131 (×2), 143 (×2), 144 (×2), 154 (×2), 170 (×2), 172 (×2), 181 (×2), 183 (×2), 197 (×2), 200 (×2), 215 (×2).", "Along (0, ζ, 0), ζ = 0: 0 (×3), 17, 29, 38, 39, 44, 45, 47, 53, 53, 56, 57 (×2), 57, 61, 64, 67, 71, 77, 83, 90, 91, 96, 97, 100, 105, 110, 112, 115, 118, 120, 123, 126, 128, 130, 131, 132, 137, 141, 144, 144, 151, 156, 167, 168, 173, 176, 176, 178, 179, 179, 190, 194, 196, 200, 201, 209, 215; ζ = 1/4*: 27, 29, 36, 37, 40, 45, 51, 52, 56, 57, 63, 64, 65, 65, 73, 76, 77, 77, 81, 83, 85, 86, 91, 92, 92, 95, 96, 98, 113, 117, 118, 122, 125, 126, 127, 128, 136, 138, 138, 141, 141, 141, 145, 153, 155, 156, 156, 160, 163, 163, 172, 172, 179, 182, 185, 190, 193, 197, 200, 200; ζ = 1/2: 45 (×2), 47 (×2), 49 (×2), 55 (×2), 59 (×4), 63 (×2), 66 (×2), 77 (×2), 80 (×2), 86 (×2), 90 (×2), 97 (×2), 98 (×2), 114 (×2), 120 (×2), 121 (×2), 123 (×2), 137 (×2), 138 (×2), 141 (×2), 142 (×2), 153 (×2), 154 (×2), 163 (×2), 169 (×2), 178 (×2), 184 (×2), 197 (×2), 197 (×2).", "Along (0, 0, ζ), ζ = 0: 0 (×3), 17, 29, 38, 42, 44, 45, 47, 53, 53, 54, 56, 57, 57, 61, 64, 71, 77, 83, 88, 90, 91, 96, 97, 100, 105, 110, 111, 112, 115, 118, 120, 126, 126, 130, 131, 132, 138, 141, 144, 144, 144, 156, 167, 168, 173, 176, 176, 177, 179, 179, 193, 194, 196, 200, 201, 209, 216; ζ = 1/4*: 14, 14, 21, 22, 26, 35, 40, 42, 45, 46, 48, 50, 56, 57, 60, 60 (×2), 61, 77, 79, 83, 84, 90, 91, 94, 100, 101, 108, 110, 111, 113, 114, 118, 119, 126 (×2), 130, 131, 132, 137, 142, 144, 144, 144, 159, 167, 170, 172, 172, 174, 179, 179, 181, 191, 193, 195, 202, 204, 208, 214; ζ = 1/2: 23 (×2), 25 (×2), 29 (×2), 43 (×2), 44 (×2), 46 (×2), 56 (×2), 59 (×2), 62 (×2), 75 (×2), 83 (×2), 91 (×2), 101 (×2), 105 (×2), 113 (×2), 114 (×2), 118 (×2), 127 (×2), 130 (×2), 135 (×2), 143 (×2), 144 (×2), 164 (×2), 171 (×2), 173 (×2), 179 (×2), 185 (×2), 194 (×2), 204 (×2), 210 (×2)."], "on_the_method": {"caveats": ["Harmonic phonons with PBEsol, by frozen waves at 8 distinct wavevectors, interpolated by phonopy from a superlattice that is at least 7 Å across. The crystal was first relaxed again in that method, from 27.78 to 26.58 Å³ per atom. That method has no dispersion forces, so the low modes that move whole layers, chains or molecules are unsure.", "Stability: no mode is imaginary at the wavevectors that were calculated. Between them the interpolation dips to 4i cm⁻¹ in a few modes, which is probably its own error."]}}, "run_times": {"this_calculation": ["PBEsol single point, 2 runs (20 atoms): 22 s (20 k-points) and 77 s (96 k-points) on 4 vCPUs (Intel Xeon).", "PBEsol single point, 82 runs: from 23 s (20 atoms, 96 k-points) to 4.6 min (40 atoms, 48 k-points) on 16 vCPUs, summing to 2.3 h.", "PBEsol relaxation (20 atoms, 20 k-points, 11 steps): 3.5 min on 4 vCPUs (Intel Xeon).", "PBEsol relaxation, 2 runs (20 atoms): 45 s (40 k-points, 6 steps) and 45 s (84 k-points, 2 steps) on 16 vCPUs (Intel Xeon).", "PBEsol single point with band energies, 2 runs (20 atoms, 40 k-points): 23 s (bands at 66 k-points) and 30 s (bands at 31 k-points) on 16 vCPUs.", "PBEsol single point with band energies (20 atoms, 40 k-points, bands at 6 k-points): 31 s on 4 vCPUs (Intel Xeon).", "PBEsol DFPT permittivity and Born charges with their ground state (20 atoms, 84 k-points, 1,408-point k-mesh for the field's response in a reduced basis): 11 min on 32 vCPUs (AMD EPYC).", "phonopy, phonon spectrum and thermal properties from given force constants (20 atoms): 5 s on 4 vCPUs (AMD EPYC).", "phonopy, phonon dispersion from given force constants (20 atoms): 2 s on 4 vCPUs (AMD EPYC).", "Together these used 44 vCPU-hours."]}}